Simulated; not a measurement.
{"formula": "ZnC", "space_group": "P6_3/mmc", "property": "plasma frequency and Fermi velocity", "method": {"name": "r²SCAN+rVV10", "program": "The DFT code and BoltzTraP2 26.3.1", "known_error": "In our tests on 28 metals, its plasma frequencies missed the measured ones by 13% in the median and were mostly too high, most of all in the magnets Fe and FeSn, at 1.7 and 2.6 times the measured."}, "notes": ["BoltzTraP2 interpolated the bands from 13869 irreducible k-points. The sums over the Fermi surface are at 300 K, without spin–orbit coupling. The plasma frequency is Drude's, unscreened. All electrons are taken to have one mean free path λ, which isn't calculated. Correlations that make electrons heavier are left out."], "structure": {"cell": {"a": 2.474, "c": 19.844}, "sites": [["Zn", "4f", "1/3", "2/3", 0.567], ["C", "2b", 0, 0, 0.25], ["C", "2c", "1/3", "2/3", 0.25]], "relaxed_in": "r²SCAN+rVV10", "starting_structure": "a calculated one from the Alexandria database"}, "values": {"plasma_frequency_eV": 6.09, "rms_fermi_velocity_1e5_m_per_s": 11.6, "resistivity_times_mean_free_path_1e-16_ohm_m2": 16.1, "lowest_plasma_frequency_eV": 1.11, "highest_plasma_frequency_eV": 7.42, "resistivity_times_mean_free_path_along_best_axis_1e-16_ohm_m2": 10.9, "resistivity_times_mean_free_path_along_worst_axis_1e-16_ohm_m2": 387}, "ground_state": {"method": "r²SCAN+rVV10", "program": "dft", "energy_above_hull_meV_per_atom": 90, "magnetic_order": "none"}, "notes_on_the_results": {"notes": ["The plasma frequency is 7.42 eV in the ab plane and 1.11 along c, with a root mean square of 6.09. On their own k-mesh, these sums have 0.14 states per eV and atom at the Fermi level.", "The resistivity times λ is 10.9 × 10⁻¹⁶ Ω m² in the ab plane and 387 along c, with a harmonic mean of 16.1."]}, "run_times": {"this_property": ["r²SCAN+rVV10 single point with band energies (8 atoms, 512 k-points, bands at 80 k-points): 16 s on 4 vCPUs (Intel Xeon).", "r²SCAN+rVV10 single point with band energies, 29 runs (8 atoms, 512 k-points): from 5 s (bands at 210 k-points) to 34 s (bands at 1,261 k-points) on 16 vCPUs, summing to 5.3 min.", "BoltzTraP2, band interpolation and Boltzmann transport, 5 runs (8 atoms, 6 bands): from 12 s (80 irreducible k-points) to 1.9 min (2,886 irreducible k-points) on 4 vCPUs (AMD EPYC), summing to 3.0 min.", "BoltzTraP2, band interpolation and Boltzmann transport, 2 runs (8 atoms, 6 bands): 5.6 min (6,678 irreducible k-points) and 22 min (13,869 irreducible k-points) on 32 vCPUs.", "Together these used 17 vCPU-hours."]}}